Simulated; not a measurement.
{"formula": "Y4CoGe8", "space_group": "Pmm2", "property": "relaxed structure and formation energy", "method": {"name": "r²SCAN", "program": "dft", "known_error": "On magnetic metals in our tests, it missed measured formation enthalpies by 0.08 eV per atom and volumes by 2% on average. Its competing phases and elements may have used any of our builds. Put on one zero, their energies agreed within 0.13 meV per atom in nine of ten, but about one magnetic run in fifty ended in another state."}, "notes": ["A learned potential took the relaxation's first steps, and DFT finished it. No distortion of lower symmetry was looked for, except any that an order of spins or orbitals brings, so the crystal may be unstable against one.", "The hull is built from a list of measured and predicted phases of these elements, in the same method. Most of those were relaxed by a learned potential and then loosely by DFT, which in a few left the potential's cell as it was.", "In our tests the cohesive energies of 22 transition metals missed by 0.4 eV per atom on average, and a compound carries its elements' errors in proportion.", "The states at the Fermi level are averaged over about 0.1 eV.", "A label such as Y1 counts that element's sites, in the structure's order.", "The formation energy is relative to hcp Y (ferromagnetic in r²SCAN, unlike the real metal; the moments lower that metal by about 40 meV per Y atom), ferromagnetic fcc Co (lower in r²SCAN than its usual form) and diamond Ge.", "Our list of phases has no other structure of this formula, so none was compared.", "r²SCAN puts the magnetic metals Cr, Fe and Co too low in energy beside many of their compounds, so one that has been made can seem unstable, most of all where that element is among its competing phases. In our tests, the formation energies of CoSb, Co₂P, Zr₂Co, HfCo₂, FeGe, FeSi and Cr₃Si lay about 0.1 to 0.2 eV per atom above measured ones, but those of Pt's alloys with Cr or Fe (CrPt₃, FePt, FePt₃ and Fe₃Pt) lay about as far below."], "caution": "Some of these results are doubtful; see the notes after them.", "values": {"formation_energy_eV_per_atom": -0.651, "energy_above_hull_meV_per_atom": 33, "cohesive_energy_eV_per_atom": 4.67, "band_gap_eV": 0.0, "states_at_fermi_level_per_eV_per_atom": 0.37, "unenhanced_sommerfeld_coefficient_mJ_per_K2_per_mol_of_atoms": 0.87, "density_g_per_cm3": 6.28, "volume_Å3_per_atom": 20.24, "magnetic_order": "antiferromagnetic", "kind_of_order_is_decided_in_this_method": false, "net_moment_μB_per_formula_unit": 0.0, "dimensions_of_bonding": 3, "is_polar": true, "nearest_neighbours_Å": {"Co–Ge": 2.27, "Ge–Ge": 2.54, "Y–Ge": 2.98}, "neighbours": {"Y1": "10 Ge at 2.98 to 3.25 Å", "Y2 and Y3": "10 Ge at 2.99 to 3.24 Å", "Y4": "10 Ge at 3.00 to 3.26 Å and 4 Co at 3.15 Å", "Co": "5 Ge (2 at 2.27, 1 at 2.30 and 2 at 2.33 Å) and 4 Y at 3.15 Å", "Ge1 and Ge8": "4 Ge at 2.85 Å and 4 Y at 3.06 to 3.13 Å", "Ge2": "1 Co at 2.30 Å, 2 Ge at 2.54 Å and 6 Y (4 at 3.00 and 2 at 3.23 Å)", "Ge3, Ge5 and Ge7": "2 Ge at 2.54 to 2.56 Å (102 to 103° apart) and 6 Y at 2.99 to 3.26 Å", "Ge4 and Ge6": "2 Co at 2.27 to 2.33 Å (122° apart), 4 Ge at 2.85 Å and 4 Y at 2.98 to 3.19 Å"}, "shortest_distances_of_other_pairs_Å": {"Y–Y": 3.96, "Co–Co": 3.97}, "lowest_mixture_of_other_formulas": [{"formula": "Y3CoGe6", "space_group": "Cmcm", "share_of_atoms": 0.769, "formation_energy_eV_per_atom": -0.683, "structure_is_from": "our own calculations"}, {"formula": "Y3Ge5", "space_group": "Fdd2", "share_of_atoms": 0.205, "formation_energy_eV_per_atom": -0.774, "structure_is_from": "the Materials Project"}, {"formula": "Ge", "share_of_atoms": 0.026}], "energy_above_that_mixture_meV_per_atom": 33}, "structure": {"cell": {"a": 3.967, "b": 4.08, "c": 16.257}, "sites": [["Y", "1a", 0, 0, 0], ["Y", "1b", 0, 0.5, 0.5001], ["Y", "1c", 0.5, 0, 0.2109], ["Y", "1d", 0.5, 0.5, 0.7126], ["Co", "1a", 0, 0, 0.7951], ["Ge", "1a", 0, 0, 0.3595], ["Ge", "1a", 0, 0, 0.6539], ["Ge", "1b", 0, 0.5, 0.1553], ["Ge", "1b", 0, 0.5, 0.8643], ["Ge", "1c", 0.5, 0, 0.5561], ["Ge", "1c", 0.5, 0, 0.8632], ["Ge", "1d", 0.5, 0.5, 0.0559], ["Ge", "1d", 0.5, 0.5, 0.3522]], "relaxed_in": "r²SCAN", "before_relaxation": {"source": "a calculated one from the Alexandria database", "space_group": "Pmm2", "cell": {"a": 4.011, "b": 4.11, "c": 16.106}, "sites": [["Y", "1a", 0, 0, 0], ["Y", "1b", 0, 0.5, 0.4984], ["Y", "1c", 0.5, 0, 0.2074], ["Y", "1d", 0.5, 0.5, 0.7079], ["Co", "1a", 0, 0, 0.7928], ["Ge", "1a", 0, 0, 0.3546], ["Ge", "1a", 0, 0, 0.6494], ["Ge", "1b", 0, 0.5, 0.1572], ["Ge", "1b", 0, 0.5, 0.863], ["Ge", "1c", 0.5, 0, 0.547], ["Ge", "1c", 0.5, 0, 0.8628], ["Ge", "1d", 0.5, 0.5, 0.0523], ["Ge", "1d", 0.5, 0.5, 0.3509]]}}, "notes_on_the_results": {"notes": ["The relaxed crystal is itself among the listed phases, one from Alexandria.", "The magnetic order is undecided, since the lowest states are too close to rank with confidence. Only some starts reach its moments, and DFT often gives such a metal moments that the real one lacks, so this one's may not be real."]}, "run_times": {"relaxation_and_ground_state": ["The learned potential PET-OMat, first guess at the structure, which DFT may not use (13 atoms): 10 s on 4 vCPUs (Intel Xeon).", "r²SCAN single point, 17 runs: from 27 s (13 atoms, 144 k-points, light settings) to 10 min (26 atoms, 72 k-points, spin-polarised, light settings) on 4 vCPUs, summing to 37 min.", "r²SCAN relaxation, 3 runs (13 atoms): from 23 s (160 k-points, 2 steps) to 2.9 min (324 k-points, 4 steps) on 4 vCPUs (Intel Xeon), summing to 4.2 min.", "r²SCAN single point with band energies (26 atoms, 180 k-points, bands at 112 k-points, spin-polarised): 2.8 min on 16 vCPUs (Intel Xeon Platinum 8488C).", "Together these used 3.5 vCPU-hours."]}}